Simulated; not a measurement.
{"series": "Core levels after adsorption of the fluorocarbons on bare C54-TiSi₂(001)", "what_changes": "the carbon frame", "about": "These values are gathered from the members' own records, and the series may have further members that aren't given here. A pair of members is compared in the methods that have both. The methods disagree on it if two put it in opposite orders, each by more than any stated margin, and it's otherwise too close to tell if one is within that margin. Signs are counted likewise. A percentage is null where the mean size is within the margin. Agreement between methods doesn't show that they're right.", "quantities": [{"quantity": "F 1s binding energy from the Fermi level, in eV", "methods_and_checks": ["Plane-wave PAW DFT in VASP 6.6.1, as the difference of total energies with and without a core hole, corrected on a surface for the hole's periodic images. Each functional takes the same structure, which r²SCAN+rVV10 in our DFT code relaxed, mostly from a learned potential's proposal. Each element's binding energies are tied to one measured line, so the functionals' agreement on their size shows little, and it's their changes between members that test them. The runs have a frozen core, and on our test molecules r²SCAN's 2p shifts of Al, Si, P and S were on average 6 to 7% larger than all-electron PySCF's, by up to 0.6 eV, and some metals' were off by as large a share or more. A small shift whose initial- and final-state parts nearly cancel can be off by a larger one. A member with unlike atoms of an element gives the sort that its note names. Unless the quantity names an element, that atom can be of another element from one member to the next, as the one that binds comes first. Outside metals each face has its own zero, its vacuum level, so a change of binding energy between faces includes that of their potentials, and spectra wouldn't show it as it stands. Members can differ in their site and coverage, and their own records have the known errors."], "members": [{"member": "C4F6", "note": "1s of F in C4F6, bonded to C, and to Ti of the surface; the mean of 2 at 685.64 and 1 at 689.19 in r²SCAN; its sort is unchecked against measurements", "r²SCAN": 686.83, "RPBE": 686.63, "PBEsol": 686.73}, {"member": "C4F8", "note": "1s of F in C4F8, bonded to C, and to Ti of the surface; its sort is unchecked against measurements", "r²SCAN": 688.8, "RPBE": 688.5, "PBEsol": 688.53}], "agreement": {"margin": 0.1, "all methods": {"on_each_member's_sign": {"agree": 2, "disagree": 0}, "on_each_pair's_order": {"agree": 1, "disagree": 0}}, "RPBE against r²SCAN": {"on_each_member's_sign": {"agree": 2, "disagree": 0}, "on_each_pair's_order": {"agree": 1, "disagree": 0}, "mean_difference": -0.25, "mean_absolute_difference_as_percent_of_the_mean_size": 0.0, "mean_absolute_difference_in_changes_between_members_as_percent_of_their_mean_size": 5.1}, "PBEsol against r²SCAN": {"on_each_member's_sign": {"agree": 2, "disagree": 0}, "on_each_pair's_order": {"agree": 1, "disagree": 0}, "mean_difference": -0.185, "mean_absolute_difference_as_percent_of_the_mean_size": 0.0, "mean_absolute_difference_in_changes_between_members_as_percent_of_their_mean_size": 8.6}}}, {"quantity": "shift of the named atom's line from the free molecule's, in eV", "methods_and_checks": ["Plane-wave PAW DFT in VASP 6.6.1, as the difference of total energies with and without a core hole, corrected on a surface for the hole's periodic images. Each functional takes the same structure, which r²SCAN+rVV10 in our DFT code relaxed, mostly from a learned potential's proposal. Each element's binding energies are tied to one measured line, so the functionals' agreement on their size shows little, and it's their changes between members that test them. The runs have a frozen core, and on our test molecules r²SCAN's 2p shifts of Al, Si, P and S were on average 6 to 7% larger than all-electron PySCF's, by up to 0.6 eV, and some metals' were off by as large a share or more. A small shift whose initial- and final-state parts nearly cancel can be off by a larger one. A member with unlike atoms of an element gives the sort that its note names. Unless the quantity names an element, that atom can be of another element from one member to the next, as the one that binds comes first. Outside metals each face has its own zero, its vacuum level, so a change of binding energy between faces includes that of their potentials, and spectra wouldn't show it as it stands. Members can differ in their site and coverage, and their own records have the known errors."], "members": [{"member": "C4F6", "note": "1s of F in C4F6, bonded to C, and to Ti of the surface; the mean of 2 at -4.85 and 1 at -1.84 in r²SCAN; counted from free C4F6's F bonded to C (the mean of 2 such atoms, at 694.25 eV in r²SCAN, which lie from 693.71 to 694.79) and free C4F6's F bonded to C (the one at 694.79 eV in r²SCAN, 1.31 Å from its heavy neighbour); its sort is unchecked against measurements", "r²SCAN": -3.85, "RPBE": -3.94, "PBEsol": -3.84}, {"member": "C4F8", "note": "1s of F in C4F8, bonded to C, and to Ti of the surface; counted from free C4F8's F bonded to C; its sort is unchecked against measurements", "r²SCAN": -2.16, "RPBE": -2.33, "PBEsol": -2.31}], "agreement": {"margin": 0.1, "all methods": {"on_each_member's_sign": {"agree": 2, "disagree": 0}, "on_each_pair's_order": {"agree": 1, "disagree": 0}}, "RPBE against r²SCAN": {"on_each_member's_sign": {"agree": 2, "disagree": 0}, "on_each_pair's_order": {"agree": 1, "disagree": 0}, "mean_difference": -0.13, "mean_absolute_difference_as_percent_of_the_mean_size": 4.3, "mean_absolute_difference_in_changes_between_members_as_percent_of_their_mean_size": 4.7}, "PBEsol against r²SCAN": {"on_each_member's_sign": {"agree": 2, "disagree": 0}, "on_each_pair's_order": {"agree": 1, "disagree": 0}, "mean_difference": -0.07, "mean_absolute_difference_as_percent_of_the_mean_size": 2.7, "mean_absolute_difference_in_changes_between_members_as_percent_of_their_mean_size": 9.5}}}, {"quantity": "C 1s binding energy from the Fermi level, in eV", "methods_and_checks": ["Plane-wave PAW DFT in VASP 6.6.1, as the difference of total energies with and without a core hole, corrected on a surface for the hole's periodic images. Each functional takes the same structure, which r²SCAN+rVV10 in our DFT code relaxed, mostly from a learned potential's proposal. Each element's binding energies are tied to one measured line, so the functionals' agreement on their size shows little, and it's their changes between members that test them. The runs have a frozen core, and on our test molecules r²SCAN's 2p shifts of Al, Si, P and S were on average 6 to 7% larger than all-electron PySCF's, by up to 0.6 eV, and some metals' were off by as large a share or more. A small shift whose initial- and final-state parts nearly cancel can be off by a larger one. A member with unlike atoms of an element gives the sort that its note names. Unless the quantity names an element, that atom can be of another element from one member to the next, as the one that binds comes first. Outside metals each face has its own zero, its vacuum level, so a change of binding energy between faces includes that of their potentials, and spectra wouldn't show it as it stands. Members can differ in their site and coverage, and their own records have the known errors."], "members": [{"member": "C4F6", "note": "1s of C in C4F6, bonded to 2 F and C, and to Si of the surface; its sort is unchecked against measurements", "r²SCAN": 288.33, "RPBE": 288.11, "PBEsol": 288.23}, {"member": "C4F8", "note": "1s of C in C4F8, bonded to 2 F and 2 C; its sort is unchecked against measurements", "r²SCAN": 290.91, "RPBE": 290.54, "PBEsol": 290.55}], "agreement": {"margin": 0.1, "all methods": {"on_each_member's_sign": {"agree": 2, "disagree": 0}, "on_each_pair's_order": {"agree": 1, "disagree": 0}}, "RPBE against r²SCAN": {"on_each_member's_sign": {"agree": 2, "disagree": 0}, "on_each_pair's_order": {"agree": 1, "disagree": 0}, "mean_difference": -0.295, "mean_absolute_difference_as_percent_of_the_mean_size": 0.1, "mean_absolute_difference_in_changes_between_members_as_percent_of_their_mean_size": 5.8}, "PBEsol against r²SCAN": {"on_each_member's_sign": {"agree": 2, "disagree": 0}, "on_each_pair's_order": {"agree": 1, "disagree": 0}, "mean_difference": -0.23, "mean_absolute_difference_as_percent_of_the_mean_size": 0.1, "mean_absolute_difference_in_changes_between_members_as_percent_of_their_mean_size": 10.1}}}, {"quantity": "shift from the substrate's own line, of a surface atom that the species has changed, in eV", "methods_and_checks": ["Plane-wave PAW DFT in VASP 6.6.1, as the difference of total energies with and without a core hole, corrected on a surface for the hole's periodic images. Each functional takes the same structure, which r²SCAN+rVV10 in our DFT code relaxed, mostly from a learned potential's proposal. Each element's binding energies are tied to one measured line, so the functionals' agreement on their size shows little, and it's their changes between members that test them. The runs have a frozen core, and on our test molecules r²SCAN's 2p shifts of Al, Si, P and S were on average 6 to 7% larger than all-electron PySCF's, by up to 0.6 eV, and some metals' were off by as large a share or more. A small shift whose initial- and final-state parts nearly cancel can be off by a larger one. A member with unlike atoms of an element gives the sort that its note names. Unless the quantity names an element, that atom can be of another element from one member to the next, as the one that binds comes first. Outside metals each face has its own zero, its vacuum level, so a change of binding energy between faces includes that of their potentials, and spectra wouldn't show it as it stands. Members can differ in their site and coverage, and their own records have the known errors."], "members": [{"member": "C4F6", "note": "2p3/2 of surface Ti bonded to 8 Si, and to F of the species; its sort is unchecked against measurements", "r²SCAN": 0.55, "RPBE": 0.51, "PBEsol": 0.51}, {"member": "C4F8", "note": "2p3/2 of surface Ti bonded to 8 Si, and to F of the species; its sort is unchecked against measurements", "r²SCAN": 0.49, "RPBE": 0.45, "PBEsol": 0.45}], "agreement": {"margin": 0.1, "all methods": {"on_each_member's_sign": {"agree": 2, "disagree": 0}, "on_each_pair's_order": {"agree": 0, "disagree": 0, "too_close_to_tell": 1}}, "RPBE against r²SCAN": {"on_each_member's_sign": {"agree": 2, "disagree": 0}, "on_each_pair's_order": {"agree": 0, "disagree": 0, "too_close_to_tell": 1}, "mean_difference": -0.04, "mean_absolute_difference_as_percent_of_the_mean_size": 7.7, "mean_absolute_difference_in_changes_between_members_as_percent_of_their_mean_size": null}, "PBEsol against r²SCAN": {"on_each_member's_sign": {"agree": 2, "disagree": 0}, "on_each_pair's_order": {"agree": 0, "disagree": 0, "too_close_to_tell": 1}, "mean_difference": -0.04, "mean_absolute_difference_as_percent_of_the_mean_size": 7.7, "mean_absolute_difference_in_changes_between_members_as_percent_of_their_mean_size": null}}}]}